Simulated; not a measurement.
{"formula": "RbAuH", "space_group": "Cmmm", "property": "relaxed structure and formation energy", "method": {"name": "r²SCAN+rVV10", "program": "dft"}, "notes": ["A learned potential took the relaxation's first steps, and DFT finished it. No distortion of lower symmetry was looked for, except any that an order of spins or orbitals brings, so the crystal may be unstable against one.", "The values with spin–orbit coupling rest on a further run, with no atom moved. All the others leave it out.", "The hull is built from a list of measured and predicted phases of these elements, in the same method. Most of those were relaxed by a learned potential and then loosely by DFT, which in a few left the potential's cell as it was.", "In our tests the cohesive energies of 22 transition metals missed by 0.4 eV per atom on average, and a compound carries its elements' errors in proportion.", "The formation energy leaves out zero-point energy, which matters with so much hydrogen.", "The formation energy is relative to bcc Rb, fcc Au and H₂ molecules."], "caution": "Some of these results are doubtful; see the notes after them.", "values": {"formation_energy_eV_per_atom": -0.248, "energy_above_hull_meV_per_atom": 42, "cohesive_energy_eV_per_atom": 2.57, "band_gap_eV": 0.43, "gap_is_direct": false, "least_direct_gap_eV": 1.21, "density_g_per_cm3": 6.66, "volume_Å3_per_atom": 23.57, "magnetic_order": "none", "formation_energy_with_spin_orbit_eV_per_atom": -0.242, "band_gap_with_spin_orbit_eV": 0.51, "least_direct_gap_with_spin_orbit_eV": 1.27, "dimensions_of_bonding": 3, "is_polar": false, "nearest_neighbours_Å": {"Au–H": 1.68, "Rb–H": 2.91}, "neighbours": {"Rb": "4 H at 2.91 Å and 4 Au at 3.45 Å", "Au": "1 H at 1.68 Å, 1 Au at 2.62 Å and 4 Rb at 3.45 Å", "H": "1 Au at 1.68 Å and 4 Rb at 2.91 Å [HAuRb₄ square pyramid]"}, "shortest_distances_of_other_pairs_Å": {"Rb–Rb": 3.56}, "lowest_mixture_of_other_formulas": [{"formula": "RbAuH2", "space_group": "I4/mcm", "share_of_atoms": 0.533, "formation_energy_eV_per_atom": -0.292, "structure_is_from": "our own calculations"}, {"formula": "Rb2Au3", "space_group": "Immm", "share_of_atoms": 0.333, "formation_energy_eV_per_atom": -0.292, "structure_is_from": "the Materials Project"}, {"formula": "RbH", "space_group": "Fm-3m", "share_of_atoms": 0.133, "formation_energy_eV_per_atom": -0.279, "structure_is_from": "the Materials Project"}], "energy_above_that_mixture_meV_per_atom": 42}, "structure": {"cell": {"a": 8.377, "b": 8.582, "c": 3.934}, "sites": [["Rb", "4i", 0, 0.2074, 0], ["Au", "4h", 0.3434, 0, 0.5], ["H", "4h", 0.1429, 0, 0.5]], "relaxed_in": "r²SCAN+rVV10", "before_relaxation": {"source": "a calculated one from the Alexandria database", "space_group": "P2/m", "cell": {"a": 5.986, "b": 4.089, "c": 6.253, "beta": 91.34}, "sites": [["Rb", "2m", 0.2057, 0, 0.2876], ["Au", "2n", 0.3456, 0.5, 0.8434], ["H", "2n", 0.1503, 0.5, 0.6404]]}}, "notes_on_the_results": {"notes": ["With a gap as narrow as this crystal's, r²SCAN+rVV10 can put the wrong valley lowest, as it does in Ge.", "The crystal's relaxation began in space group P2/m with 6 atoms in the primitive cell, and ended within 0.03 Å of the higher symmetry of space group Cmmm.", "No other structure of this formula was found to lie lower.", "No moments survive from a start with parallel spins.", "The band gap is indirect, from a point near k = (0.54, 0, 0.5) to the zone-boundary point k = (0, 1, 0). The least direct gap lies at a point near k = (0.41, 0.05, 0.5). Here k is in the reciprocal axes of the conventional cell.", "In r²SCAN+rVV10, a gap as narrow as this crystal's is often half the real one, or less."], "on_the_method": {"known_error": "On compounds with a large volume per atom in our tests, it missed measured formation enthalpies by 0.06 eV per atom and volumes by 1.7% on average. Its competing phases and elements may have used any of our builds. Put on one zero, their energies agreed within 0.13 meV per atom in nine of ten, but about one magnetic run in fifty ended in another state."}}, "run_times": {"relaxation_and_ground_state": ["The learned potential PET-MAD, first guess at the structure, which DFT may not use (6 atoms): 12 s on 4 vCPUs (AMD EPYC).", "r²SCAN+rVV10 single point, 3 runs (6 atoms): from 7 s (90 k-points) to 14 s (384 k-points) on 4 vCPUs (AMD EPYC), summing to 30 s.", "r²SCAN+rVV10 relaxation, 2 runs (6 atoms): 8 s (128 k-points, 8 steps) and 11 s (280 k-points, 5 steps) on 16 vCPUs (AMD EPYC).", "r²SCAN+rVV10 single point with band energies (6 atoms, 160 k-points, bands at 263 k-points): 5 s on 16 vCPUs (AMD EPYC).", "r²SCAN+rVV10 single point with band energies, 2 runs (6 atoms, 160 k-points): 10 s (bands at 49 k-points) and 12 s (bands at 70 k-points) on 4 vCPUs.", "r²SCAN+rVV10+SOC single point with band energies (6 atoms, 90 k-points, bands at 15 k-points): 6 s on 16 vCPUs (AMD EPYC).", "Together these used 12 vCPU-minutes."]}}